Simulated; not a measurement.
{"formula": "Sr2YHfO6", "space_group": "P2_1/c", "property": "magnetic ground state among collinear orders", "method": {"name": "r²SCAN", "program": "dft", "known_error": "On oxides and halides that come out as metals without a U in our tests, it told rightly whether a magnet has a net moment or is an antiferromagnet in 25 of 44, and gave moments to 32 of 38 that have no magnetic order. Its competing phases and elements may have used any of our builds. Put on one zero, their energies agreed within 0.13 meV per atom in nine of ten, but about one magnetic run in fifty ended in another state."}, "notes": ["The moments are spins alone, and a site's is that within a sphere whose radius is about 0.4 of its atom's shortest bond.", "A label such as O1 counts that element's sites, in the structure's order.", "The values with spin–orbit coupling rest on a further run, with no atom moved and the spins started along c. All the others leave it out.", "r²SCAN can give a metal moments that are too large, or that the real one lacks, and can choose the wrong order."], "caution": "Some of these results are doubtful; see the notes after them.", "structure": {"cell": {"a": 5.863, "b": 5.995, "c": 10.202, "beta": 125.06}, "sites": [["Sr", "4e", 0.2617, 0.0432, 0.7484], ["Y", "2a", 0, 0, 0], ["Hf", "2d", 0.5, 0, 0.5], ["O", "4e", 0.1678, 0.0326, 0.2603], ["O", "4e", 0.2645, 0.7009, 0.0467], ["O", "4e", 0.3539, 0.2207, 0.052]], "relaxed_in": "r²SCAN", "starting_structure": "a calculated one from the Alexandria database"}, "values": {"magnetic_order": "ferromagnetic", "kind_of_order_is_decided_in_this_method": true, "net_moment_μB_per_formula_unit": 1.0, "magnetisation_T": 0.079, "site_moments_μB": {"O1": 0.19, "O2": 0.13, "O3": 0.18}, "spin_polarisation_at_fermi_level_percent": -100, "whole_band_gap_of_the_insulating_spin_eV": 5.74, "with_spin_orbit": {"sizes_of_spin_moments_μB": {"O": 0.16}, "net_spin_moment_μB_per_formula_unit": 0.99}, "without_it_on_the_same_k_points": {"sizes_of_spin_moments_μB": {"O": 0.17}, "net_spin_moment_μB_per_formula_unit": 1.0}, "list_of_orders": [{"order": "parallel spins", "energy_meV_per_magnetic_atom": 0}, {"order": "spins opposed in all of the O1–O3 pairs at 3.10 Å and all at 3.26 Å (0.2 μB on only half of the O)", "energy_meV_per_magnetic_atom": 5.2}, {"order": "spins opposed in all of the O1–O3 pairs at 3.10 Å and none at 3.26 Å", "energy_meV_per_magnetic_atom": 5.7}, {"order": "parallel spins on O1 and O3 with the smaller O1 and the smaller O3 opposed (0.2 μB on only half of the O)", "energy_meV_per_magnetic_atom": 6.6}]}, "ground_state": {"method": "r²SCAN", "program": "dft", "energy_above_hull_meV_per_atom": 107}, "notes_on_the_results": {"notes": ["By their coarse meshes of k-points, the list's energies can be several meV off.", "The polarisation is averaged over about 0.1 eV, and is negative since it favours the minority spin.", "This is the lowest state found from 17 collinear starts. The list's distances and energies, per O, are from rougher runs with fewer k-points, on the structure relaxed from parallel spins. With the full k-points, and relaxed only where that promised a gain, the best other state lies 5.0 meV per O higher. The list leaves out further states, from +6.6 up.", "It is a half-metal, with its gap in the majority spin. The crystal's carriers and moments are those of holes in its anions' p bands. A functional without exact exchange spreads such holes too far, and so can a hybrid on the same symmetric structure. A real crystal would probably trap them, on single anions or in bonds between two, and not be a magnetic metal."]}}